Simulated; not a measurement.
{"formula": "Ge2O3F2", "space_group": "P-1", "property": "effective masses", "method": {"name": "r²SCAN without spin–orbit coupling or phonons, as the bare bands' conductivity masses, averaged over each edge's carriers at 300 K", "program": "The DFT code and BoltzTraP2 26.3.1", "known_error": "We have no test on bands as narrow as its holes', whose masses depend strongly on the functional, and whose real carriers often hop as small polarons, while in our tests the electrons' masses of 12 semiconductors were 8% off HSE06's."}, "notes": ["A carrier's mass is the harmonic mean over directions.", "The distance to the next band is the least at one k-point, among the states within 0.1 eV of the edge.", "Coordinates of k are in the reciprocal axes of the conventional cell.", "The remaining notes are on the crystal's structure and ground state.", "The gap in r²SCAN is typically 20 to 30% too narrow, by our tests."], "structure": {"cell": {"a": 4.57, "b": 5.103, "c": 6.405, "alpha": 101.47, "beta": 109.45, "gamma": 93.33}, "sites": [["Ge", "2i", 0.088, 0.2324, 0.19], ["Ge", "2i", 0.4093, 0.2987, 0.7919], ["O", "2i", 0.1234, 0.1164, 0.8959], ["O", "2i", 0.2873, 0.6262, 0.9039], ["O", "2i", 0.3206, 0.5421, 0.303], ["F", "2i", 0.0981, 0.2371, 0.4977], ["F", "2i", 0.4757, 0.0324, 0.294]], "relaxed_in": "r²SCAN", "starting_structure": "a calculated one from the Open Quantum Materials Database"}, "values": {"electron_mass_mₑ": 0.36, "electron_masses_by_direction_mₑ": {"at 15° from [110]": 0.33, "at 14° from [101]": 0.37, "at 18° from [011]": 0.39}, "electron_density_of_states_mass_mₑ": 0.36, "effective_density_of_conduction_states_at_300_K_per_cm3": 5.3e+18, "conduction_bottom_at": "Γ", "distance_to_the_next_conduction_band_eV": 3.27, "hole_mass_mₑ": 5.7, "hole_masses_by_direction_mₑ": {"at 18° from the normal to the ab plane": 2.4, "at 9° from a": 11, "at 3° from the normal to the ac plane": 48}, "hole_density_of_states_mass_mₑ": 11, "effective_density_of_valence_states_at_300_K_per_cm3": 8.6e+20, "valence_top_at": "near k = (0.1, −0.37, 0.48)", "distance_to_the_next_valence_band_eV": 0.6}, "ground_state": {"method": "r²SCAN", "program": "dft", "energy_above_hull_meV_per_atom": 89, "magnetic_order": "none"}, "run_times": {"this_property": ["r²SCAN single point with band energies, 5 runs (14 atoms, 75 k-points): from 8 s (bands at 238 k-points) to 15 s (bands at 320 k-points) on 16 vCPUs (AMD EPYC), summing to 52 s.", "r²SCAN single point with band energies (14 atoms, 75 k-points, bands at 1 k-point): 9 s on 4 vCPUs (AMD EPYC).", "BoltzTraP2, band interpolation and Boltzmann transport (14 atoms, 2 bands, 686 irreducible k-points): 14 s on 4 vCPUs (AMD EPYC).", "Together these used 15 vCPU-minutes."]}}